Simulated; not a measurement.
{"formula": "Ti4Ni3Ir", "space_group": "R-3m", "property": "magnetic ground state among collinear orders", "method": {"name": "r²SCAN", "program": "dft", "known_error": "On metals with no moment on V to Ni or in an f shell in our tests, it told rightly whether a magnet has a net moment or is an antiferromagnet in 4 of 7, gave moments to 7 of 18 that have no magnetic order, and made weak magnets' moments several times too large. Its competing phases and elements may have used any of our builds. Put on one zero, their energies agreed within 0.13 meV per atom in nine of ten, but about one magnetic run in fifty ended in another state."}, "notes": ["The moments are spins alone, and a site's is that within a sphere whose radius is about 0.4 of its atom's shortest bond.", "A label such as Ti1 counts that element's sites, in the structure's order.", "The values with spin–orbit coupling rest on a further run, with no atom moved and the spins started along c. All the others leave it out.", "Plain r²SCAN's moments in the antiferromagnetic metals that we tested were about right where the measured ones are large, but 1 to 2 μB too high where those are about 2 μB or less. Plain r²SCAN also gives moments, small or large, to many metals that have no magnetic order."], "caution": "Some of these results are doubtful; see the notes after them.", "values": {"magnetic_order": "antiferromagnetic", "kind_of_order_is_decided_in_this_method": false, "net_moment_μB_per_formula_unit": 0.0, "site_moments_μB": {"Ti1": [0.05, -0.05], "Ti2": [0.47, -0.47], "Ni1": [0.17, -0.17], "Ni2": [0.24, -0.24]}, "with_spin_orbit": {"sizes_of_spin_moments_μB": {"Ti": {"from": 0.05, "to": 0.49}, "Ni": {"from": 0.13, "to": 0.23}}}, "without_it_on_the_same_k_points": {"sizes_of_spin_moments_μB": {"Ti": {"from": 0.05, "to": 0.49}, "Ni": {"from": 0.1, "to": 0.22}}}, "list_of_orders": [{"order": "the ground state's order (spins opposed in all of the Ni1–Ti2 pairs at 2.58 Å, all of the Ni1–Ni2 pairs at 3.14 Å, all of the Ni2–Ni2 pairs at 3.97 Å and all of the Ti2–Ti2 pairs at 5.46 Å)", "energy_meV_per_magnetic_atom": -1.9}, {"order": "spins opposed in none of the Ni1–Ti2 pairs at 2.58 Å and all of the Ti2–Ti2 pairs at 5.46 Å (0.4 μB on only 1/3 of the Ni)", "energy_meV_per_magnetic_atom": -1.3}, {"order": "parallel spins (0.3 μB on only 1/3 of the Ni)", "energy_meV_per_magnetic_atom": -0.4}, {"order": "parallel spins", "energy_meV_per_magnetic_atom": 0}]}, "structure": {"cell": {"a": 4.267, "c": 20.974}, "sites": [["Ti", "6c", 0, 0, 0.1197], ["Ti", "6c", 0, 0, 0.3699], ["Ni", "3a", 0, 0, 0], ["Ni", "6c", 0, 0, 0.2403], ["Ir", "3b", 0, 0, 0.5]], "relaxed_in": "r²SCAN", "starting_structure": "a calculated one from the Alexandria database"}, "ground_state": {"method": "r²SCAN", "program": "dft", "energy_above_hull_meV_per_atom": 43}, "notes_on_the_results": {"notes": ["By their coarse meshes of k-points, the list's energies can be several meV off.", "The magnetic order is undecided, since the lowest states are too close to rank with confidence. One of them has a net moment of 1.5 μB per formula unit, and the values are for another. Spins are parallel out to 2.90 Å, and opposed in all of the Ni2–Ni2 pairs at 3.95 Å and in none at 4.27 Å. That leaves out the Ni atoms with smaller moments. DFT often gives a metal weak moments that the real one lacks, so this one's may not be real.", "This is the lowest state found from 23 collinear starts. The list's distances and energies, per magnetic atom, are from rougher runs with fewer k-points, on the structure relaxed from parallel spins. With the two compared states relaxed and with the full k-points, this state lies 1.1 meV per magnetic atom below the state that is the list's zero. The list leaves out further states, from +10.5 up. The atoms that count as magnetic here are half of the Ti and 2/3 of the Ni."]}}